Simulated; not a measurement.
{"formula": "KMo3S3", "space_group": "P6_3/m", "property": "optical response and colour of a metal", "method": {"name": "r²SCAN+rVV10", "program": "dft", "known_error": "In our tests on 21 metals, its reflectance near 633 nm missed the measured one by 4 percentage points in the median, but by 19 to 28 in copper, TiN and AuAl₂, and in an earlier test by 38 in VN."}, "notes": ["The spectrum is that of independent particles, without local fields or spin–orbit coupling. The free electrons' damping isn't calculated, but taken as 0.1 eV. The transitions between bands are smeared by 0.1 eV, and their lifetimes, which would smooth peaks and dips, are left out.", "A reflectance is a flat surface's at normal incidence, and the colour is that of its mirror reflection in daylight. They and ε are means over polarisations. The film is free-standing and has that mean ε, and the sunlight is AM1.5G. The sphere is far smaller than the wavelength, and a value for a range is a mean over photon energy.", "The lowest plasmon is taken as the first energy at which ε₁ rises through zero with an ε₂ under 2, or under 5 if that zero is sharp. The strongest peak of energy loss can lie far higher."], "caution": "Some of these results are doubtful; see the notes after them.", "structure": {"cell": {"a": 8.71, "c": 4.409}, "sites": [["K", "2c", "1/3", "2/3", 0.25], ["Mo", "6h", 0.1559, -0.0327, 0.25], ["S", "6h", -0.0643, 0.6418, 0.25]], "relaxed_in": "r²SCAN+rVV10", "starting_structure": "a calculated one from the Materials Project"}, "values": {"unscreened_plasma_energy_of_free_electrons_eV": 1.89, "least_unscreened_plasma_energy_over_polarisations_eV": 0.04, "polarisation_of_plasmon_and_onset": "along c", "lowest_plasmon_eV": 0.86, "interband_onset_eV": 2.04, "width_of_clear_window_above_plasmon_eV": 1.18, "reflectance_percent": {"450 nm": 44, "550 nm": 36, "633 nm": 34, "650 nm": 34}, "permittivity_at_633_nm": {"ε1": 13, "ε2": 3.6}, "interband_ε2": {"0.5 eV": 0.0, "0.75 eV": 0.0, "1 eV": 0.0, "1.25 eV": 0.03, "1.5 eV": 2.2, "2 eV": 3.3, "3 eV": 15, "5 eV": 8.7}, "colour_CIELAB": {"L*": 67, "a*": 0, "b*": -9, "C*": 9}, "sunlight_absorbed_by_an_opaque_piece_percent": 64, "daylight_through_a_10_nm_film_percent": 45, "width_of_hyperbolic_range_eV": 0.5, "absorption_of_a_small_sphere_in_water_um2_per_um3": {"400 to 700 nm": 4.9, "700 to 1350 nm": 0.95}, "mean_interband_ε2_from_800_to_2500_nm": 0.27}, "ground_state": {"method": "r²SCAN+rVV10", "program": "dft", "energy_above_hull_meV_per_atom": 0, "magnetic_order": "none"}, "notes_on_the_results": {"notes": ["The free electrons' plasma energy is 1.89 eV (0.0 across c and 3.3 along c). The plasmon is given for light polarised along c, where the crystal conducts best. With the transitions between bands, the lowest plasmon lies at 0.86 eV, where that polarisation's ε₁ rises through zero and ε₂, with the free electrons' part, is 1.7. By axis, the lowest plasmons are: none under 8 eV (a zero at 6.49 eV is too damped) across c and 0.86 eV along c.", "Up to 8 eV, the mean ε₂ of the transitions between bands has local peaks of 20 at 2.8 eV, 13 at 3.8 eV and 11 at 5.7 eV. For light polarised along c, the ε₂ of the transitions between bands first reaches 1 at 2.04 eV. It stays under 1 from the plasmon up to 2.04 eV, which is a clear window of 1.18 eV.", "At 633 nm, depending on the polarisation, it reflects 31% across c and 40% along c, a contrast of 8 points by the unrounded values.", "Between 0.5 and 5 eV, a small sphere of it in water absorbs with its most prominent peak at 4.00 eV, where its cross-section for each volume is 41 μm² per μm³ and ε is −2.5 + 5.2i for the polarisation that absorbs most. The sphere's plasmon needs ε₁ near −3.5 and a small ε₂.", "From 0.3 eV, the lowest energy that is looked at, to 0.80 eV the crystal is hyperbolic: ε₁ is negative for one polarisation and positive for another, and in both larger in size than ε₂. The loss matters least at 0.50 eV, where ε is 11 + 0.00i across c and −28 + 8.3i along c. Its upper end is set by the negative ε₁, and just beyond it ε is −1.8 + 2.0i along c.", "Its free electrons move almost only along one direction. Such a metal often opens a gap by a Peierls distortion, which needs a larger cell or less symmetry than the relaxation allows.", "The remaining notes are on the crystal's structure and ground state.", "The crystal's relaxation moved far from the starting structure.", "The ground state's bands, in r²SCAN+rVV10, touch or overlap only slightly, and that functional can close a real gap."]}, "run_times": {"this_property": ["r²SCAN+rVV10 single point with independent-particle optics (14 atoms, 128 k-points, 183 bands, k·p interpolation between the k-points): 78 s on 4 vCPUs (AMD EPYC)."]}}